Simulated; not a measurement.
{"formula": "GeTe", "space_group": "R3m", "property": "a dopant's or impurity's charge states, levels and formation energy", "of": {"defect": "C on Ge's site"}, "series": ["Guests on Ge's site in GeTe (R3m)", "C on Ge's site in different crystals"], "results": {"r²SCAN+rVV10": {"method": {"name": "r²SCAN+rVV10 supercell at one k-point, searched from several starting structures in PBEsol, corrected for its size, and set against HSE06's band edges", "program": "VASP 6.6.1 for the supercells and the alignment of the band edges, and our DFT code for the host's permittivities, gap in HSE06 and competing phases, with our own scripts for the search, the relaxations and the size correction", "known_error": "As it's run here, against 16 measured levels of s and p elements on a site (12 in Si or Ge), this method was 0.09 eV off on average, or 7% of the gap (34% at worst), where guessing mid-gap is 31% off. That passed our mark. It gave no value for 2 more. For impurities of all sorts it missed our pass mark in Ge, since it lacked over a fifth of the levels and it often mistook the change from one guest to another: 29 levels were 24% of the gap off on average, and mostly too high. The tests of the method as it's run here weren't blind: the calculation, and our rules for which values count, were refined after results on those cases had been seen, though nothing was fitted to them. Formation energies were checked only for 8 interstitial 3d metals in Si, and were 0.43 eV (16%) from measured ones on average, and mostly too low.", "formation_energies": "They are VASP's, and aren't shifted to our DFT code's, since no repeat in that code gave one. Only one of the host's elements is set by our DFT code's formation energy of the host. VASP's PAW files here are lighter, and on 247 binary compounds such files' formation energies differed from our DFT code's by 2% on average, but by up to 0.6 eV an ion in oxides."}, "values": {"stable_charges": null, "transition_levels": null, "formation_energy_with_fermi_level_at_valence_band_top_eV": null, "formation_energy_with_fermi_level_in_mid_gap_eV": null}}, "HSE06": {"method": {"name": "HSE06 supercell at one k-point, with the atoms relaxed from where r²SCAN+rVV10 left them after a search in PBEsol, and corrected for its size", "program": "Our DFT code, after the semilocal runs in VASP 6.6.1, with our own scripts for the search, the relaxations and the size correction", "known_error": "As it's run here, against 18 measured levels of s and p elements on a site (13 in Si or Ge), this method was 0.08 eV off on average, or 9% of the gap (36% at worst), and mostly too high, where guessing mid-gap is 32% off. That passed our mark. For impurities of all sorts it missed our pass mark in Ge, since it lacked over a fifth of the levels and it often mistook the change from one guest to another: 30 levels were 24% of the gap off on average, and mostly too high. The tests of the method as it's run here weren't blind: the calculation, and our rules for which values count, were refined after results on those cases had been seen, though nothing was fitted to them."}, "values": {"stable_charges": null, "transition_levels": null}}, "DD-RSH-CAM": {"method": {"name": "DD-RSH-CAM supercell at one k-point, with the atoms relaxed from where r²SCAN+rVV10 left them after a search in PBEsol, and corrected for its size", "program": "Our DFT code, after the semilocal runs in VASP 6.6.1, with our own scripts for the search, the relaxations and the size correction", "known_error": "As it's run here, against 16 measured levels of s and p elements on a site (13 in Si or Ge), this method was 0.10 eV off on average, or 10% of the gap (42% at worst), and mostly too high, where guessing mid-gap is 31% off. That passed our mark. It gave no value for 2 more. For impurities of all sorts it missed our pass mark in Ge, since it lacked over a fifth of the levels and it often mistook the change from one guest to another: 30 levels were 23% of the gap off on average, and mostly too high. The tests of the method as it's run here weren't blind: the calculation, and our rules for which values count, were refined after results on those cases had been seen, though nothing was fitted to them."}, "values": {"stable_charges": null, "transition_levels": null}}}, "agreement": "No functional gave this defect settled charges or levels, so there are none to compare.", "explaining_quantities": {"about": "These are for the first supercell, and the charges that came out stable, except those whose energy is only an estimate. Each functional relaxes from the last one's structure, and stops once it's predicted to gain under 8 meV more (16 in r²SCAN, after its first step), so distances may be a few hundredths of an Å off its own minimum, or still the last one's. One k-point can split bonds that should be equal, by as much as 6% for a soft centre in a narrow gap, and so a splitting of that size doesn't show a real distortion. A guest's move off its site may be false too. Orbitals are Kohn–Sham ones at the supercell's one k-point, which misses the band edges, and count from that functional's own valence-band top with no correction for the cell's charge, so they aren't transition levels. The nearest atoms needn't all be bonded.", "host_band_edges_on_r²SCAN+rVV10's_structure_with_the_mean_potentials_aligned": {"r²SCAN+rVV10": {"valence_band_top_eV": 0.0, "conduction_band_bottom_eV": 0.52}, "HSE06": {"valence_band_top_eV": -0.11, "conduction_band_bottom_eV": 0.61}}, "r²SCAN+rVV10": {"moments_and_shares": "within VASP's atomic spheres", "nearest_atoms_of_the_replaced_atom_Å": {"Te": [2.81, 2.86, 2.86, 3.17, 3.18, 3.22]}, "by_charge": {"0": {"is_settled": false, "nearest_atoms_Å": {"Ge": [2.02, 2.14], "Te": [2.19, 2.21, 3.28, 3.69]}, "guest_off_its_site_Å": 2.72, "largest_move_of_a_host_atom_Å": 0.92, "the_cell's_moment_μB": 0, "highest_filled_orbital": {"eV": -0.37, "percent_on_the_guest": 2}, "lowest_empty_orbital": {"eV": 0.31, "percent_on_the_guest": 8}}, "-2": {"is_settled": false, "nearest_atoms_Å": {"Ge": [2.04, 2.05], "Te": [2.15, 2.25, 3.27, 3.48]}, "guest_off_its_site_Å": 2.52, "largest_move_of_a_host_atom_Å": 0.72, "the_cell's_moment_μB": 0, "highest_filled_orbital": {"eV": -0.22, "percent_on_the_guest": 9}, "lowest_empty_orbital": {"eV": 0.73, "percent_on_the_guest": 4}}}}, "HSE06": {"moments_and_shares": "Hirshfeld's and Voronoi's, in our DFT code", "nearest_atoms_of_the_replaced_atom_Å": {"Te": [2.8, 2.85, 2.85, 3.18, 3.18, 3.23]}, "by_charge": {"0": {"is_settled": false, "nearest_atoms_Å": {"Ge": [2.0, 2.13], "Te": [2.17, 2.18, 3.28, 3.72]}, "guest_off_its_site_Å": 2.76, "largest_move_of_a_host_atom_Å": 0.94, "the_cell's_moment_μB": 0, "highest_filled_orbital": {"eV": -0.43, "percent_on_the_guest": 2}, "lowest_empty_orbital": {"eV": 0.62, "percent_on_the_guest": 7}}, "-2": {"is_settled": false, "nearest_atoms_Å": {"Ge": [2.02, 2.04], "Te": [2.12, 2.22, 3.3, 3.49]}, "guest_off_its_site_Å": 2.51, "largest_move_of_a_host_atom_Å": 0.8, "the_cell's_moment_μB": 0, "highest_filled_orbital": {"eV": -0.31, "percent_on_the_guest": 8}, "lowest_empty_orbital": {"eV": 1.02, "percent_on_the_guest": 3}}}}, "DD-RSH-CAM": {"moments_and_shares": "Hirshfeld's and Voronoi's, in our DFT code", "nearest_atoms_of_the_replaced_atom_Å": {"Te": [2.82, 2.87, 2.87, 3.17, 3.17, 3.21]}, "by_charge": {"-2": {"is_settled": false, "nearest_atoms_Å": {"Ge": [2.03, 2.05], "Te": [2.14, 2.25, 3.29, 3.49]}, "guest_off_its_site_Å": 2.52, "largest_move_of_a_host_atom_Å": 0.75, "the_cell's_moment_μB": 0, "highest_filled_orbital": {"eV": -0.29, "percent_on_the_guest": 9}, "lowest_empty_orbital": {"eV": 0.76, "percent_on_the_guest": 3}}}}}, "structure": {"host": {"relaxed_in": "r²SCAN+rVV10", "relaxed_by": "our DFT code", "cell": {"a": 4.171, "c": 10.808}, "sites": [["Ge", "3a", 0, 0, 0], ["Te", "3a", 0, 0, 0.4678]], "starting_structure": "a calculated one from the Materials Project"}, "defect_in_r²SCAN+rVV10": {"supercell_vectors_Å": [[0.0, 0.0, -10.808], [10.428, 6.021, -3.603], [0.0, -12.042, -3.603]], "the_16_nearest_atoms_from_the_guest_by_charge_Å": {"0, not settled": [["Ge", -0.84, 1.8, 0.36], ["Ge", -1.58, -1.41, 0.31], ["Te", 1.7, 0.22, 1.36], ["Te", 0.04, -0.64, -2.11], ["Te", -2.53, 0.56, 2.01], ["Te", -0.13, -3.19, 1.84], ["Ge", -0.16, -0.73, 3.69], ["Te", 1.92, 2.82, -1.94], ["Te", -2.25, 2.8, -1.88], ["Ge", -2.3, 0.44, -3.44], ["Ge", 2.1, 0.55, -3.6], ["Ge", 4.08, 1.71, 0.02], ["Te", -0.21, 4.1, 1.75], ["Te", 3.97, -0.81, -1.88], ["Te", -4.27, -0.78, -1.89], ["Ge", -0.14, -3.35, -3.46]], "-2, not settled": [["Ge", -0.34, 1.97, 0.4], ["Ge", -1.59, -1.21, 0.46], ["Te", 0.13, -0.31, -2.13], ["Te", 1.73, 0.44, 1.36], ["Te", -2.31, 0.93, 2.12], ["Te", -0.1, -2.78, 2.1], ["Ge", -0.04, -0.36, 3.72], ["Ge", -2.18, 0.93, -3.35], ["Te", 2.0, 3.27, -1.8], ["Ge", 2.23, 1.01, -3.51], ["Te", -2.16, 3.3, -1.8], ["Ge", 0.01, -2.88, -3.34], ["Te", 4.09, -0.31, -1.82], ["Te", -4.15, -0.3, -1.74], ["Te", 2.06, -3.87, -1.73], ["Te", -2.1, -3.85, -1.77]]}}}, "notes": {"on all the methods": ["Charges from +2 to −2 were calculated, in a supercell of 50 atoms whose images lie 10.8 Å apart. There, at one mean-value k-point, away from Γ, VASP relaxed 96 defect structures with PBEsol, and then, with r²SCAN+rVV10, the best at each charge that the defect held. A relaxation stops, often at its first step in the second functional, once it is predicted to gain under 4 meV more in the first or 8 meV in the second (16 after its first step), and that gain is counted. One that runs out of steps may have up to 50 meV left. The size correction (after Kumagai and Oba) uses a static permittivity of 39 to 106 by axis. Of the structures in PBEsol, 60 began from random distortions, at charges of +2, +1, 0, −1 and −2, and six of these came to no usable end. Where PBEsol left other forms near the best there, the lowest few were relaxed in r²SCAN+rVV10 too. Last, six in PBEsol began from the best structure of a nearby charge. That stage, with its finds carried to nearby charges, lowered the first supercell's own state by 0.08 eV at 0, 0.43 eV at −1 and 1.58 eV at −2.", "At a charge of +2 and 0 at least one starting structure didn't settle, or moved atoms too far out for this cell, and is left out. No sure result came of the search for a distortion that traps a hole at a charge of 0, so a lower state at a charge of +1 may have been missed.", "An electron that might trap itself beside it wasn't sought.", "Only the nearest neighbours are listed, so longer bonds may be left out.", "Every value leaves out spin–orbit coupling, which in r²SCAN+rVV10 narrows the host's gap by 0.10 eV (20%).", "The host was relaxed with its symmetry kept. On a coarser k-mesh that both codes took, VASP's gap with the supercell's PAW files differs from our DFT code's in HSE06 by −0.020 eV (−2.7%), and in DD-RSH-CAM by +0.030 eV (+5.5%).", "DD-RSH-CAM's share of exact exchange comes from the electronic permittivity in r²SCAN, and wasn't made self-consistent. Fitted to the screening in the random-phase approximation on r²SCAN's bands, its inverse range is 1.21 Å⁻¹.", "The search can still miss a lower structure. In 91 settled defects of a random sample, twelve further random starting structures at each charge that they held lowered the least energy at some Fermi level by over 0.1 eV in 11, in r²SCAN's first supercell. The median of those falls was 0.4 eV (17% of the gap), and the largest 1.9 eV. Counting unstable charges too, 27 of 424 states fell by over 0.1 eV. This record's values include no such further random structures.", "At a charge of 0 and −1, the stage with random starts replaced the search's earlier state, for a gain of under 0.5 eV. That earlier state didn't go on to any larger supercell or hybrid, where it could be the lower. ", "These energies are the first supercell's alone, at one k-point. ", "To scale any error here, 0.1 eV is 14% of this crystal's gap in HSE06. The tests and other runs of ours that the methods' notes cite mostly used earlier builds of the programs."], "on r²SCAN+rVV10": ["The band edges are HSE06's, by our DFT code, 0.7 eV apart, with the top placed by VASP. Aligned by the mean electrostatic potential, HSE06's valence-band top lies 0.11 eV below r²SCAN+rVV10's, and its conduction-band bottom 0.09 eV above r²SCAN+rVV10's, whose gap is 0.52 eV with the supercell's settings. Unless it is said below, a deep level stays put while those edges move, so its depth changes by that edge's shift.", "The defect's levels aren't settled, since no sure result came of the search for a distortion that traps a hole at the neutral defect.", "What follows is what came out all the same, and none of it is settled. As the Fermi level rises through the gap, the defect's charge goes from 0 to −2. (0/−2) isn't settled: at a charge of −1, its hole might trap itself in so polar a crystal, and no distortion that would trap it was calculated. Whatever that state's energy, the charges 0 and −2 cross 0.07 eV above the valence-band top and 0.65 eV below the conduction-band bottom. The charge of 0 may not be stable at all, since the state at a charge of −1 may lie lower.", "At a charge of 0, it has 2 Ge at 2.02 to 2.14 Å and 2 Te at 2.20 Å, where Ge had 6 Te at 2.81 to 3.23 Å (of which 4 Te are now 3.69 to 5.36 Å away), and lies 2.7 Å off the site, and one Ge atom has moved 0.9 Å towards the defect's site. At a charge of −2, it has 2 Ge at 2.05 Å and 2 Te at 2.15 to 2.25 Å, where Ge had 6 Te at 2.81 to 3.23 Å (of which 4 Te are now 3.48 to 5.29 Å away), and lies 2.5 Å off the site, and one Te atom has moved 0.7 Å towards the defect's site.", "At a charge of +2 it can rearrange, but the best such structure that was found misses being stable by 0.44 eV where it comes nearest: it has 3 Te at 2.09 Å, where Ge had 6 Te at 2.81 to 3.23 Å (of which 3 Te are now 4.01 to 4.05 Å away), and lies 1.1 Å off the site.", "Formation energy, not settled: 3.63 eV with the Fermi level in mid-gap (4.20 eV at the valence-band top and 2.91 eV at the conduction-band bottom), under the conditions of growth that favour the defect most, with chemical potentials, counted from the elements at 0 K, of 0.00 eV for C and −0.08 eV for Ge, in equilibrium with elemental C and elemental Te.", "These further numbers aren't settled. By r²SCAN+rVV10's own states, at +2, +1, 0, −1 and −2, (−1/−2) lies 0.09 eV inside the valence band. A carrier in a wide orbital is counted from its band edge there, and moves with it from r²SCAN to HSE06. The energy of so spread a hole depends on the cell. At its one k-point, the perfect crystal's highest filled level lies 0.41 eV below the valence-band top.", "The chemical potentials rest on energies at 0 K in r²SCAN+rVV10, by our DFT code, of the elements, the host and any competing phases, each relaxed within its symmetry and searched for lower magnetic states in small cells. Those phases were picked from lists of known and predicted crystals by earlier calculations and learned potentials' estimates, so one may have been missed. Unmeasured cells that seem to be only the host with a little of the guest weren't counted.", "At a charge of 0 and −2 it has moved so far that it is really an interstitial beside a vacancy."], "on HSE06": ["The defect's levels aren't settled, since no sure result came of the search for a distortion that traps a hole at the neutral defect. What follows is what came out all the same, and none of it is settled.", "Our DFT code then relaxed the perfect cell and five of the defect's structures in HSE06, on the same lattice but without dispersion forces. The perfect cell's atoms moved by up to 0.01 Å, which gained 0.01 eV, and the defect's structures were given the same moves beforehand. The valence-band top and the gap of 0.72 eV are HSE06's by our DFT code for the crystal's own cell, whose atoms were relaxed likewise, but on a k-mesh and with its symmetry kept. That hardly changed the gap.", "At each structure's end our DFT code searched for a lower electronic state, with the net spin free. The atoms were held in that search, so it can miss a state that is lower only once they have moved. For the states that count it found none more than 0.03 eV lower.", "As the Fermi level rises through the gap, the defect's charge goes from 0 to −2. (0/−2) isn't settled: at a charge of −1, its hole might trap itself in so polar a crystal, and no distortion that would trap it was calculated. Whatever that state's energy, the charges 0 and −2 cross 0.03 eV above the valence-band top and 0.69 eV below the conduction-band bottom. The charge of 0 may not be stable at all, since the state at a charge of −1 may lie lower.", "Counting from the valence-band top, the study from r²SCAN+rVV10's energies, in the same gap, has (0/−2) unsettled at 0.07 eV.", "At a charge of 0, it has 2 Ge at 2.00 to 2.13 Å and 2 Te at 2.18 Å, where Ge had 6 Te at 2.81 to 3.24 Å (of which 4 Te are now 3.72 to 5.43 Å away), and lies 2.8 Å off the site, and 2 Ge atoms have moved 0.7 to 0.9 Å off their sites. At a charge of −2, it has 2 Ge at 2.03 Å and 2 Te at 2.12 to 2.22 Å, where Ge had 6 Te at 2.81 to 3.24 Å (of which 4 Te are now 3.49 to 5.32 Å away), and lies 2.5 Å off the site, and one Te atom has moved 0.8 Å towards the defect's site.", "At a charge of +2 it can rearrange, but the best such structure that was found misses being stable by 0.54 eV where it comes nearest: it has 3 Te at 2.08 Å, where Ge had 6 Te at 2.81 to 3.24 Å (of which 3 Te are now 4.03 to 4.07 Å away), and lies 1.1 Å off the site.", "The defect's own relaxation in HSE06 gained 0.02 eV at +2, 0.01 eV at +1, 0.04 eV at 0, 0.03 eV at −1 and 0.04 eV at −2.", "These further numbers aren't settled. By HSE06's own states, at +2, +1, 0, −1 and −2, (−1/−2) lies 0.06 eV inside the valence band. The energy of so spread a hole depends on the cell. At its one k-point, the perfect crystal's highest filled level lies 0.48 eV below the valence-band top, and the hole gains up to 0.10 eV by exchange with itself.", "At a charge of 0 and −2 it has moved so far that it is really an interstitial beside a vacancy."], "on DD-RSH-CAM": ["The defect's levels aren't settled, since no sure result came of the search for a distortion that traps a hole at the neutral defect. What follows is what came out all the same, and none of it is settled.", "Our DFT code then relaxed the perfect cell and five of the defect's structures in DD-RSH-CAM, on the same lattice but without dispersion forces. The perfect cell's atoms moved by up to 0.01 Å, which gained 0.01 eV, and the defect's structures were given the same moves beforehand. The valence-band top and the gap of 0.54 eV are DD-RSH-CAM's by our DFT code for the crystal's own cell, whose atoms were relaxed likewise, but on a k-mesh and with its symmetry kept. That narrowed the gap by 0.01 eV. DD-RSH-CAM's share of exact exchange falls from 100% at short range to 3% at long range, which is the inverse of the crystal's electronic permittivity, and is half way between at 0.4 Å.", "At each structure's end our DFT code searched for a lower electronic state, with the net spin free. The atoms were held in that search, so it can miss a state that is lower only once they have moved. For the states that count it found none more than 0.03 eV lower.", "As the Fermi level rises through the gap, the defect's charge goes from 0 to −1, then −2. (0/−1) isn't settled: at a charge of 0, a further hole may well be held like the one before it, but this method can't show by how much. (−1/−2) isn't settled: at a charge of −1, its hole might trap itself in so polar a crystal, and no distortion that would trap it was calculated. It isn't known whether the defect can turn positive.", "Counting from the valence-band top, the study from r²SCAN+rVV10's energies, in HSE06's gap of 0.7 eV, has (0/−2) unsettled at 0.07 eV.", "At a charge of −2, it has 2 Ge at 2.04 Å and 2 Te at 2.14 to 2.25 Å, where Ge had 6 Te at 2.82 to 3.22 Å (of which 4 Te are now 3.49 to 5.31 Å away), and lies 2.5 Å off the site, and one Te atom has moved 0.8 Å towards the defect's site.", "At a charge of 0 it can rearrange, but the best such structure that was found misses being stable by 0.07 eV where it comes nearest: it has 2 Ge at 2.01 to 2.14 Å and 2 Te at 2.19 Å, where Ge had 6 Te at 2.82 to 3.22 Å (of which 4 Te are now 3.70 to 5.38 Å away), and lies 2.7 Å off the site, and one Ge atom has moved 0.9 Å towards the defect's site.", "The defect's own relaxation in DD-RSH-CAM gained 0.01 eV at +2, 0.01 eV at +1, 0.02 eV at 0, 0.01 eV at −1 and 0.01 eV at −2.", "These further numbers aren't settled. By DD-RSH-CAM's own states, at +2, +1, 0, −1 and −2, (−1/−2) lies 0.10 eV inside the valence band, and the metastable (0/−1) lies 0.03 eV above the valence-band top. The energy of so spread a hole depends on the cell. At its one k-point, the perfect crystal's highest filled level lies 0.46 eV below the valence-band top, and the hole gains up to 0.05 eV by exchange with itself.", "At a charge of −2 it has moved so far that it is really an interstitial beside a vacancy."]}, "run_times": ["HSE06 single point, with a search for lower states, in our DFT code (50 atoms): 12 s on one H200.", "HSE06 relaxation, with a search for lower states, in our DFT code, 6 runs (50 atoms): 10 to 24 s each on one H200.", "HSE06 band edges of the host in our DFT code, 2 runs (2 atoms): 11 s each on 16 vCPUs (AMD EPYC).", "HSE06 relaxation of the host's own cell in our DFT code (2 atoms): 12 s on 8 vCPUs (AMD EPYC).", "DD-RSH-CAM single point, with a search for lower states, in our DFT code (50 atoms): 16 s on one H200.", "DD-RSH-CAM relaxation, with a search for lower states, in our DFT code, 6 runs (50 atoms): 16 to 27 s each on one H200.", "DD-RSH-CAM band edges of the host in our DFT code, 2 runs (2 atoms): 9 to 13 s each on 16 vCPUs (AMD EPYC).", "DD-RSH-CAM relaxation of the host's own cell in our DFT code (2 atoms): 9 s on 8 vCPUs (AMD EPYC)."]}